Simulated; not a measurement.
{"formula": "VRuP2", "space_group": "Pmc2_1", "property": "plasma frequency and Fermi velocity", "method": {"name": "r²SCAN", "program": "The DFT code and BoltzTraP2 26.3.1", "known_error": "In our tests on 28 metals, its plasma frequencies missed the measured ones by 13% in the median and were mostly too high, most of all in the magnets Fe and FeSn, at 1.7 and 2.6 times the measured."}, "notes": ["BoltzTraP2 interpolated the bands from 175 irreducible k-points. The sums over the Fermi surface are at 300 K, without spin–orbit coupling. The plasma frequency is Drude's, unscreened. All electrons are taken to have one mean free path λ, which isn't calculated. Correlations that make electrons heavier are left out.", "These are the figures of the magnetic order that is given, and can change much with that order.", "The remaining notes are on the crystal's structure and ground state.", "r²SCAN can give a metal moments that are too large, or that the real one lacks, and can choose the wrong order."], "values": {"plasma_frequency_eV": 2.09, "rms_fermi_velocity_1e5_m_per_s": 2.31, "resistivity_times_mean_free_path_1e-16_ohm_m2": 28.1, "lowest_plasma_frequency_eV": 1.52, "highest_plasma_frequency_eV": 2.56, "resistivity_times_mean_free_path_along_best_axis_1e-16_ohm_m2": 21.2, "resistivity_times_mean_free_path_along_worst_axis_1e-16_ohm_m2": 47.5}, "structure": {"cell": {"a": 3.212, "b": 6.17, "c": 5.43}, "sites": [["V", "2a", 0, 0.0402, 0], ["Ru", "2b", 0.5, 0.4392, 0.0089], ["P", "2a", 0, 0.3193, 0.3152], ["P", "2b", 0.5, 0.1849, 0.6899]], "relaxed_in": "r²SCAN", "starting_structure": "a calculated one, made by putting other elements into a structure from the Materials Project or the Crystallography Open Database and relaxing it with the learned potential PET-OMat"}, "ground_state": {"method": "r²SCAN", "program": "dft", "energy_above_hull_meV_per_atom": 55, "magnetic_order": "antiferromagnetic"}, "notes_on_the_results": {"notes": ["The plasma frequency is 2.56 eV along c, 2.08 along a and 1.52 along b, with a root mean square of 2.09. On their own k-mesh, these sums have 0.42 states per eV and atom at the Fermi level.", "The resistivity times λ is 21.2 × 10⁻¹⁶ Ω m² along c, 26.1 along a and 47.5 along b, with a harmonic mean of 28.1."]}, "run_times": {"this_property": ["r²SCAN single point with band energies, 3 runs (16 atoms, 420 k-points, spin-polarised): from 39 s (bands at 72 k-points) to 79 s (bands at 320 k-points) on 16 vCPUs, summing to 2.7 min.", "BoltzTraP2, band interpolation and Boltzmann transport, 2 runs (16 atoms, 16 bands): 5 s (72 irreducible k-points) and 5 s (175 irreducible k-points) on 4 vCPUs (AMD EPYC).", "Together these used 44 vCPU-minutes."]}}